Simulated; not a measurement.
{"formula": "La7Ru3", "space_group": "Pnma", "property": "Mössbauer parameters", "of": {"nucleus": "99Ru"}, "method": {"name": "r²SCAN", "program": "dft", "known_error": "In our tests its isomer shifts missed 11 measured ones by 0.06 mm/s on average, of a range of 1.9."}, "notes": ["The parameters are for atoms at rest. Velocities are for the γ ray of 89.4 keV. The coupling is eQVzz, for the excited level's tabulated quadrupole moment Q of +231 mb (Stone, IAEA, INDC(NDS)-0833, 2021). A site's number counts its element's sites in the structure's order.", "The isomer shift is against Ru metal, from the density at the nucleus by a straight line that is fitted to the measured shifts of 11 sites. Four of those are complex ions, which we calculated in salts of our own choice. We haven't compared this nucleus's calculated couplings with measured ones."], "caution": "The crystal's structure or ground state is in some doubt; see the notes after the results.", "values": {"sites": {"Ru1": {"isomer_shift_mm_per_s": 0.13, "quadrupole_coupling_mm_per_s": 0.78, "Vzz_1e21_V_per_m2": 10.1, "asymmetry": 0.23, "Vzz_axis": "towards a neighbouring La"}, "Ru2": {"isomer_shift_mm_per_s": 0.16, "quadrupole_coupling_mm_per_s": 0.83, "Vzz_1e21_V_per_m2": 10.7, "asymmetry": 0.24, "Vzz_axis": "towards a neighbouring La"}}, "mean_isomer_shift_mm_per_s": 0.15}, "structure": {"cell": {"a": 7.28, "b": 23.888, "c": 6.854}, "sites": [["La", "4c", 0.1624, 0.25, 0.1318], ["La", "8d", 0.0835, 0.6138, 0.6398], ["La", "8d", 0.1703, 0.5239, 0.1783], ["La", "8d", 0.2133, 0.6747, 0.1803], ["Ru", "4c", -0.0232, 0.25, 0.525], ["Ru", "8d", 0.1054, 0.0958, 0.9772]], "relaxed_in": "r²SCAN", "starting_structure": "a calculated one from the Materials Project"}, "ground_state": {"method": "r²SCAN", "program": "dft", "energy_above_hull_meV_per_atom": 3, "magnetic_order": "none"}, "notes_on_the_results": {"notes": ["By Löwdin's projections, Ru1's d orbitals hold 7.50 electrons, and dxy + dx²−y² − (dxz + dyz)/2 − dz² is +0.06, with z along the axis of Vzz; Ru2's d orbitals hold 7.51 electrons, and dxy + dx²−y² − (dxz + dyz)/2 − dz² is +0.05, with z along the axis of Vzz. These counts move charge from anions to cations, so they compare only between sites with like neighbours, and to about 0.03 electron. A positive imbalance makes Vzz more positive, but uneven p orbitals, which aren't counted, often outweigh it.", "The remaining notes are on the crystal's structure and ground state.", "Learned potentials relaxed some other structures of this formula and put them higher, and DFT didn't calculate them, so one may still be lower."]}, "run_times": {"this_property": ["r²SCAN single point with electric field gradients, 2 runs (40 atoms): 74 s (50 k-points) and 76 s (96 k-points) on 16 vCPUs (AMD EPYC).", "r²SCAN single point (40 atoms, 100 k-points): 2.1 min on 16 vCPUs (AMD EPYC).", "Together these used 74 vCPU-minutes."]}}